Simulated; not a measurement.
{"fragment": "MoCl5", "formula": "MoCl5", "covered_by": "CO*, 6 in the cell, or 5.3 a nm²", "face": "Mo(110)", "about": "Part of a network of reactions for the thermal atomic layer deposition of Mo on itself. The slab was cut from the crystal at rev-vdW-DF2's lattice (a = 3.149 Å), and is 6.7 Å thick, with its lowest 50% of atoms held. In rev-vdW-DF2's tests of this slab with Cl, CO and an adatom, a finer k-mesh than the energies' moved an energy of adsorption by up to 0.03 eV (1.5%), a wider cell (where the site was the same) by 0.02 eV (0.8%), and more held layers by 0.02 eV (0.9%), where the percentages are of those energies' mean size. ", "method": "Plane-wave PAW DFT in our DFT code. rev-vdW-DF2 made the structures and vibrations, from starts that learned potentials proposed, and r²SCAN+rVV10, optB88-vdW and RPBE are single points on those structures. optB88-vdW is close kin to rev-vdW-DF2, so their agreement shows little. RPBE has no dispersion, so it binds large fragments too weakly, to the slab and to each other. A star marks what is adsorbed. Energies are electronic, with no zero-point energy unless they say so. PET-MAD ran with D3 dispersion. The slab is Mo64, with its lowest 32 atoms held, in a cell of 1.12 nm² by 25 Å, with a dipole correction. Its k-mesh is 2×2 shifted for structures and 3×3 for energies, which are extrapolated from a Gaussian smearing of 0.2 eV. Each energy had a search for lower electronic states. rev-vdW-DF2's also tested for a magnet, and the other methods have spin only where it found one. In a bond or a structure the slab's atoms are marked (s) and the layer's (l), and z is from the slab's highest atom under the layer alone. Atoms count as bonded within 1.22 times the sum of their covalent radii plus 0.1 Å, and hollows of different stacking aren't told apart. Wavenumbers are with the slab held still, so by the reduced mass the stretch of a bond to one of its atoms is too low, by up to about half where that atom is much the lighter. The layer is held still too, so the stretch of a heavy atom's bond to one of its light atoms can be several times too low. The layer's copies are spectators, and whatever the equation names is added to them. Every structure has that same count, which stay whole on the slab but are arranged anew, and its energy is taken against the layer alone, as its own search arranged it, which needn't be the lowest way. What is added can squeeze the spectators into the rest of a small cell, which can cost more than on a wide face at this coverage. Only a metal atom that is added, bare or in a complex, may bond to spectators, and not if one of its ligands is their like. Any other bond to one counts as another species, and so as another step. Whether such a layer would form, or last at a process's temperature, isn't tested here.", "the_layer_alone_in_rev-vdW-DF2": {"copies_by_their_bonds": {"C to 3 Mo; O to 2 Mo": 3, "C to 3 Mo; O to 1 Mo": 1, "C to 1 Mo": 1, "C to 2 Mo": 1}}, "known_errors": ["Against 9 binding energies of H, O and small molecules on Ru, Rh and Ir, derived from measurements, the mean absolute error was 0.33 eV (29% of the mean size) in rev-vdW-DF2, 0.49 (43%) in r²SCAN+rVV10, 0.33 (29%) in optB88-vdW and 0.29 (25%) in RPBE. In rev-vdW-DF2, all of them were too strong. RPBE's error is mostly that of NH₃ and two alkanes, which it binds too weakly or not at all. In rev-vdW-DF2, 7 differences between them of over 0.2 eV (0.61 on average) were 25% off, and 100% had the right sign. So rev-vdW-DF2 missed our pass mark (0.2 eV and 25%, with differences under 50% off and 85% right in sign). Trends between faces are barely tested. No measured case had a halogen, a precursor or a large ligand, or was on Mo or a compound.", "In all 26 whole reactions that were checked against tabulated enthalpies (of metal halides, carbonyls and RuO₄), all four methods put the way from the gaseous precursor to the film too far uphill, by a mean 1.6 to 1.9 eV a molecule (47% to 57% of the mean size). Their spread doesn't show this error, and how it's shared among the steps is unknown.", "That check is of clean faces. Among spectators only two values were checked, water's binding among O on Ru and CO's barrier to burning among O on Rh (with 0.44 of a layer, against the measured 0.5), and the mean absolute error was 0.18 eV (20% of the mean size) in rev-vdW-DF2, 0.33 (37%) in r²SCAN+rVV10, 0.18 (21%) in optB88-vdW and 0.27 (30%) in RPBE. These are too few for a pass.", "A lower arrangement may exist. A fragment that is no step's reactant has seldom had such a start.", "Of 161 random states and tops on covered faces, a search twice as long from another seed found one lower by over 0.1 eV for 29 (18%), by 1.12 eV at most, and only a higher one for 25. It found one for 1 of the 2 that had none.", "In 14 random cases with no spin in the narrower cells, VASP's r²SCAN+rVV10 gave the saddles' heights over their two ends within 0.008 eV of this program's on average (1.0% of their mean size), and 0.04 eV at worst."], "search": "The learned potential PET-MAD relaxed 56 starts, and then 48 changes to the lowest. The starts brought the free molecule down onto the layer or into a hole in it, or took its poses from the clean face, so a lower form may lie behind a barrier. Some were set aside, as it broke up (19 starts). Another learned potential relaxed the lowest again. DFT relaxed 5 of the proposed structures.", "reaction": "MoCl5(g) → MoCl5*", "its_energy_eV": {"covered": {"rev-vdW-DF2": -5.7, "r²SCAN+rVV10": -5.95, "optB88-vdW": -5.77, "RPBE": -3.55, "range": "2.40 eV, 46% of their mean size (0.25 eV without RPBE)", "signs": "agree"}, "clean": {"rev-vdW-DF2": -6.33, "r²SCAN+rVV10": -6.95, "optB88-vdW": -6.17, "RPBE": -4.09}}, "rise_from_the_clean_face_eV": {"rev-vdW-DF2": 0.63, "r²SCAN+rVV10": 1.0, "optB88-vdW": 0.41, "RPBE": 0.54, "range": "0.59 eV, 91% of their mean size (0.59 eV without RPBE)", "signs": "agree"}, "in_rev-vdW-DF2": {"bonded": "Mo to 3 Mo; Cl to 2 Mo (×2); Cl to 3 Mo (×2)", "bonded_on_the_clean_face": "Mo to 4 Mo; Cl to 3 Mo (×4)", "bonds_to_the_slab_Å": {"Mo1–Mo(s)": [2.59, 2.61, 2.76], "Cl2–Mo(s)": [2.54, 2.63], "Cl3–Mo(s)": [2.56, 2.6, 2.75], "Cl4–Mo(s)": [2.55, 2.62, 2.65], "Cl5–Mo(s)": [2.53, 2.75]}, "own_bonds_Å": {"Mo1–Cl2": 2.43, "Mo1–Cl3": 2.67, "Mo1–Cl4": 2.76, "Mo1–Cl5": 2.49, "Mo1–Cl6": 2.35}, "bader_charge_e": -1.64, "bader_charges_e": {"Mo1": 0.99, "Cl2": -0.53, "Cl3": -0.54, "Cl4": -0.53, "Cl5": -0.52, "Cl6": -0.51}, "work_function_eV": {"the_layer_alone": 5.74, "with_it": 6.17}, "wavenumbers_cm-1": "58 69 88 110 115 138 149 157 166 172 182 194 210 220 228 266 287 352", "to_the_nearest_spectators_Å": ["Cl4–C(l) 3.02", "Cl2–C(l) 3.25", "Cl5–C(l) 3.32"], "structure_Å": "Mo1 0.00 0.00 1.93; Cl2 2.43 0.02 2.05; Cl3 -2.67 0.01 1.91; Cl4 -0.60 2.69 1.89; Cl5 0.31 -2.46 2.14; Cl6 -0.31 0.27 4.24; Mo(s) 1.55 1.03 -0.11; Mo(s) -0.29 -1.56 -0.14; Mo(s) -1.15 1.06 -0.13; Mo(s) 2.54 -1.49 -0.10; Mo(s) -2.97 -1.51 -0.13; Mo(s) -3.90 1.04 -0.13; Mo(s) 0.68 3.58 -0.12; Mo(s) -2.10 3.69 -0.01; Mo(s) 0.68 -4.04 -0.08; C(l) -3.00 4.50 1.65; C(l) 5.31 -1.47 1.89; C(l) -2.76 -3.64 1.71"}, "doubts": ["Some of these results are doubtful; see the notes after them."], "notes_on_the_results": {"doubts": ["In rev-vdW-DF2 4 of 5 starts of MoCl5* didn't stay as they were. The lowest of those became MoCl3* + 2 Cl*, 0.34 eV below the given state, which may be short-lived.", "On PET-MAD 19 of 56 starts of MoCl5* broke up, so it may split where it reaches the slab, as most of those starts put it in a ready hole in the layer. Its state is only the lowest that stayed whole.", "In rev-vdW-DF2 2 of 4 starts of MoCl5* on the clean face didn't stay as they were. The lowest of those became MoCl* + 4 Cl*, 1.61 eV below the given state, which may be short-lived.", "On PET-MAD 62 of 64 starts of MoCl5* on the clean face broke up, so it may split as it lands. Its state is only the lowest that stayed whole."]}, "run_times": ["a search for a fragment's layers with the learned potential PET-MAD (104 atoms): 2,762 s on 16 vCPUs (AMD EPYC).", "anneals by molecular dynamics, and relaxations with a learned potential, and not DFT (76 atoms): 126 s on one shared H100.", "relaxations with a learned potential, and not DFT, 2 runs (76 to 82 atoms): 1 to 2 s each on one shared H100.", "rev-vdW-DF2 relaxation of a slab in our DFT code, 9 runs (76 to 82 atoms): 74 to 1,269 s each on 16 vCPUs (AMD EPYC, Intel Xeon).", "rev-vdW-DF2 single point on a slab in our DFT code, with a search for lower electronic states, 7 runs (76 to 82 atoms): 33 to 830 s each on 16 vCPUs (AMD EPYC, Intel Xeon).", "a search for a fragment's poses with the learned potential PET-MAD (70 atoms): 334 s on 16 vCPUs (AMD EPYC).", "a search for a fragment's poses among spectators with the learned potential PET-MAD (82 atoms): 1,482 s on 16 vCPUs (Intel Xeon).", "r²SCAN+rVV10 single point on a slab in our DFT code, with a search for lower electronic states, 4 runs (76 to 82 atoms): 171 to 663 s each on 16 vCPUs (AMD EPYC, Intel Xeon).", "optB88-vdW single point on a slab in our DFT code, with a search for lower electronic states, 4 runs (76 to 82 atoms): 64 to 453 s each on 16 vCPUs (AMD EPYC, Intel Xeon).", "RPBE single point on a slab in our DFT code, with a search for lower electronic states, 4 runs (76 to 82 atoms): 40 to 296 s each on 16 vCPUs (AMD EPYC, Intel Xeon).", "rev-vdW-DF2 force constants of an adsorbate by finite differences in our DFT code (82 atoms): 673 s on 16 vCPUs (AMD EPYC).", "rev-vdW-DF2 relaxation with a molecule's height held in our DFT code, with the learned potential PET-MAD choosing the steps, 2 runs (82 atoms): 421 to 542 s each on 16 vCPUs (Intel Xeon)."]}